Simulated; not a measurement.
{"formula": "TaTe3", "space_group": "P2_1/m", "property": "relaxed structure and formation energy", "method": {"name": "r²SCAN+rVV10", "program": "dft", "known_error": "On layered crystals in our tests, it missed measured formation enthalpies by 0.08 eV per atom and volumes by 1.9% on average. Its competing phases and elements may have used any of our builds. Put on one zero, their energies agreed within 0.13 meV per atom in nine of ten, but about one magnetic run in fifty ended in another state."}, "notes": ["A learned potential took the relaxation's first steps, and DFT finished it. No distortion of lower symmetry was looked for, except any that an order of spins or orbitals brings, so the crystal may be unstable against one.", "The values with spin–orbit coupling rest on a further run, with no atom moved. All the others leave it out.", "The hull is built from a list of measured and predicted phases of these elements, in the same method. Most of those were relaxed by a learned potential and then loosely by DFT, which in a few left the potential's cell as it was.", "In our tests the cohesive energies of 22 transition metals missed by 0.4 eV per atom on average, and a compound carries its elements' errors in proportion.", "The states at the Fermi level are averaged over about 0.1 eV.", "A label such as Ta1 counts that element's sites, in the structure's order.", "The formation energy is relative to bcc Ta and trigonal Te."], "structure": {"cell": {"a": 10.725, "b": 3.713, "c": 11.546, "beta": 106.28}, "sites": [["Ta", "2e", 0.047, 0.25, 0.3294], ["Ta", "2e", 0.377, 0.25, 0.8076], ["Te", "2e", 0.1204, 0.25, 0.5994], ["Te", "2e", 0.4204, 0.25, 0.0801], ["Te", "2e", 0.5694, 0.25, 0.3576], ["Te", "2e", 0.7416, 0.25, 0.6175], ["Te", "2e", 0.7999, 0.25, 0.1371], ["Te", "2e", 0.9254, 0.25, 0.8503]], "relaxed_in": "r²SCAN+rVV10", "before_relaxation": {"source": "a guess, made by putting other elements into another crystal's structure, and relaxing or resizing it with learned potentials", "space_group": "P2_1/m", "cell": {"a": 11.168, "b": 3.707, "c": 11.981, "beta": 108.94}, "sites": [["Ta", "2e", 0.0425, 0.25, 0.3355], ["Ta", "2e", 0.379, 0.25, 0.8083], ["Te", "2e", 0.122, 0.25, 0.5977], ["Te", "2e", 0.4251, 0.25, 0.0758], ["Te", "2e", 0.5701, 0.25, 0.3501], ["Te", "2e", 0.7505, 0.25, 0.6102], ["Te", "2e", 0.7946, 0.25, 0.1433], ["Te", "2e", 0.9352, 0.25, 0.8379]]}}, "values": {"formation_energy_eV_per_atom": -0.345, "energy_above_hull_meV_per_atom": 1, "cohesive_energy_eV_per_atom": 4.31, "band_gap_eV": 0.0, "states_at_fermi_level_per_eV_per_atom": 0.21, "unenhanced_sommerfeld_coefficient_mJ_per_K2_per_mol_of_atoms": 0.5, "density_g_per_cm3": 8.48, "volume_Å3_per_atom": 27.58, "magnetic_order": "none", "formation_energy_with_spin_orbit_eV_per_atom": -0.338, "band_gap_with_spin_orbit_eV": 0.0, "states_at_fermi_level_with_spin_orbit_per_eV_per_atom": 0.18, "dimensions_of_bonding": 2, "is_polar": false, "nearest_neighbours_Å": {"Ta–Te": 2.83, "Te–Te": 2.85}, "neighbours": {"Ta1 and Ta2": "8 Te at 2.83 to 3.11 Å", "Te1": "4 Ta (2 at 2.86, 1 at 2.99 and 1 at 3.11 Å)", "Te2": "3 Ta (2 at 2.88 and 1 at 3.05 Å) and 5 Te (1 at 3.15, 2 at 3.40 and 2 at 3.46 Å)", "Te3 and Te4": "2 Ta at 2.83 to 2.86 Å and 2 Te at 2.85 to 3.15 Å", "Te5": "3 Ta (2 at 2.85 and 1 at 2.94 Å)", "Te6": "1 Te at 2.85 Å and 2 Ta at 2.86 Å"}, "shortest_distances_of_other_pairs_Å": {"Ta–Ta": 3.71}, "lowest_mixture_of_other_formulas": [{"formula": "TaTe4", "space_group": "P4/ncc", "share_of_atoms": 0.625, "formation_energy_eV_per_atom": -0.297, "structure_is_from": "the Materials Project"}, {"formula": "TaTe2", "space_group": "C2/m", "share_of_atoms": 0.375, "formation_energy_eV_per_atom": -0.428, "structure_is_from": "the Materials Project"}], "energy_above_that_mixture_meV_per_atom": 1}, "notes_on_the_results": {"notes": ["Through its 8 Te, each Ta shares faces with 2 Ta, edges with 4 Ta, and a corner with 1 Ta.", "The strongest bonds, judged by their lengths, form layers, and the shortest contact between those is Te–Te at 3.85 Å.", "Another structure of this formula, one built by analogy with a form of TaSe₃, in space group P2_1/m too but with its atoms arranged differently, lies 19 meV per atom above the crystal.", "No lower state came from starting with parallel spins.", "It has no gap, as the valence and conduction bands overlap, by at least 0.33 eV.", "With spin–orbit coupling it has no gap, as the valence and conduction bands overlap by at least 0.21 eV. Without it there is none, as they overlap by at least 0.33 eV. The two overlaps come from different k-points, so a change in them needn't all be the coupling's."]}, "run_times": {"relaxation_and_ground_state": ["The learned potential PET-MAD, first guess at the structure, which DFT may not use (16 atoms): 11 s on 4 vCPUs (Intel Xeon).", "r²SCAN+rVV10 single point, 4 runs (16 atoms): from 10 s (72 k-points, light settings) to 21 s (72 k-points, spin-polarised, light settings) on 16 vCPUs (AMD EPYC), summing to 67 s.", "r²SCAN+rVV10 relaxation, 2 runs (16 atoms): 35 s (90 k-points, 8 steps) and 36 s (210 k-points, 5 steps) on 16 vCPUs (AMD EPYC).", "r²SCAN+rVV10 single point with band energies, 3 runs (16 atoms, 108 k-points): from 16 s (bands at 19 k-points) to 34 s (bands at 161 k-points) on 16 vCPUs (AMD EPYC), summing to 68 s.", "r²SCAN+rVV10 single point with density of states (16 atoms, 48 k-points, 384-point k-mesh for the density of states): 26 s on 16 vCPUs (AMD EPYC).", "r²SCAN+rVV10+SOC single point with density of states (16 atoms, 48 k-points, 384-point k-mesh for the density of states): 73 s on 16 vCPUs (AMD EPYC).", "r²SCAN+rVV10+SOC single point with band energies (16 atoms, 48 k-points, bands at 14 k-points): 37 s on 16 vCPUs (AMD EPYC).", "Together these used 92 vCPU-minutes."]}}